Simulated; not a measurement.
{"formula": "C14H15FN4O4", "space_group": "P-1", "property": "refractive index and optical absorption", "method": {"name": "r²SCAN+rVV10 by independent particles, moved to HSE06's gap, without excitons, local fields, phonons or spin–orbit coupling", "program": "dft", "known_error": "In our tests on three crystals of molecules or rare-gas atoms the refractive index was 6 to 9% too high, partly because their relaxed cells are denser than the measured ones."}, "notes": ["Local fields, which are strong in a molecule or a molecular ion, would lower the index most along its bonds, and can halve the birefringence, though they hardly changed a carbonate's.", "The onsets rest on HSE06's gap, which is too narrow in such crystals, and leave out excitons, which lower a real edge and so take back much of that error, or reverse it. In our two tests, that gap lay 0.3 and 0.4 eV above the measured edge of absorption.", "Coordinates of k are in the reciprocal axes of the conventional cell.", "The remaining notes are on the crystal's structure and ground state.", "In a crystal of molecules, the gap in r²SCAN+rVV10 was typically 35 to 45% narrower than by G₀W₀ in our tests."], "structure": {"cell": {"a": 4.981, "b": 9.561, "c": 14.72, "alpha": 76.86, "beta": 88.91, "gamma": 78.09}, "sites": [["C", "2i", 0.0079, 0.1975, 0.4329], ["C", "2i", 0.068, 0.4734, 0.2386], ["C", "2i", 0.082, 0.2539, 0.5138], ["C", "2i", 0.0923, 0.6096, 0.9172], ["C", "2i", 0.1144, 0.0361, 0.328], ["C", "2i", 0.1275, 0.8907, 0.7212], ["C", "2i", 0.1696, 0.3148, 0.1261], ["C", "2i", 0.1849, 0.0825, 0.4053], ["C", "2i", 0.2261, 0.2024, 0.7834], ["C", "2i", 0.2331, 0.7375, 0.6201], ["C", "2i", 0.2506, 0.4979, 0.887], ["C", "2i", 0.304, 0.1209, 0.8843], ["C", "2i", 0.3564, 0.3349, 0.7747], ["C", "2i", 0.4101, 0.8522, 0.1049], ["H", "2i", 0.0065, 0.2326, 0.7682], ["H", "2i", 0.0931, 0.6292, 0.3923], ["H", "2i", 0.1895, 0.9187, 0.7839], ["H", "2i", 0.1653, 0.1688, 0.9327], ["H", "2i", 0.2459, 0.9453, 0.306], ["H", "2i", 0.252, 0.9372, 0.1244], ["H", "2i", 0.3244, 0.1403, 0.7336], ["H", "2i", 0.3059, 0.0039, 0.8973], ["H", "2i", 0.3244, 0.6863, 0.4565], ["H", "2i", 0.375, 0.0291, 0.444], ["H", "2i", 0.3788, 0.6464, 0.6033], ["H", "2i", 0.3633, 0.8403, 0.0355], ["H", "2i", 0.4122, 0.3099, 0.2414], ["H", "2i", 0.4031, 0.3848, 0.7034], ["H", "2i", 0.4451, 0.4379, 0.9202], ["O", "2i", 0.1338, 0.5027, 0.3111], ["O", "2i", 0.3253, 0.2389, 0.5377], ["O", "2i", 0.3291, 0.2153, 0.101], ["O", "2i", 0.4028, 0.7132, 0.1707], ["N", "2i", 0.1293, 0.6782, 0.444], ["N", "2i", 0.1721, 0.4549, 0.8112], ["N", "2i", 0.2288, 0.366, 0.2026], ["N", "2i", 0.2971, 0.7793, 0.6958], ["F", "2i", 0.1722, 0.6518, 0.9918]], "relaxed_in": "r²SCAN+rVV10", "starting_structure": "a measured one from the Crystallography Open Database"}, "values": {"refractive_index_at_long_wavelengths": 1.73, "electronic_permittivity": 2.98, "refractive_index_at_589_nm": 1.76, "refractive_index_at_589_nm_by_polarisation": {"at 48° from b": 1.52, "at 40° from a": 1.82, "at 43° from b": 1.92}, "birefringence_at_long_wavelengths": 0.359, "birefringence_at_589_nm": 0.403, "abbe_number": 26, "onset_of_direct_absorption_at_1_per_μm_eV": 4.17, "onset_above_band_gap_eV": 0.04, "onset_of_direct_absorption_at_10_per_μm_eV": 4.64, "direct_absorption_at_589_nm_per_μm": 0, "efficiency_of_an_ideal_solar_cell_0.5_μm_thick_by_direct_absorption_percent": 0.0}, "ground_state": {"method": "r²SCAN+rVV10", "program": "dft", "energy_above_hull_meV_per_atom": 231, "magnetic_order": "none"}, "notes_on_the_results": {"notes": ["Every transition is moved up by 0.90 eV, which makes the least direct gap 4.16 eV, as in HSE06. The band gap in HSE06 is 4.13 eV, and without phonons nothing is absorbed between the two.", "The transition across r²SCAN+rVV10's least direct gap, at the zone-boundary point k = (0.5, 0, −0.5), is weak: its Kane energy 2|p|²/m is 0.10 eV, as a mean over polarisations. The first transition at that point whose mean Kane energy is 1 eV or more lies 0.56 eV higher.", "Some polarisation reaches 1 per μm at 4.16 eV, and at 4.67 eV all of them do, a spread of 0.50 eV. The first polarisation lies at 30° from b and the last at 39° from a, 78° apart.", "Up to 11 eV, the mean ε₂, smoothed by 0.1 eV, has peaks of 2.3 at 4.8 eV, 3.4 at 6.1 eV and 1.9 at 7.5 eV.", "The remaining notes are on the crystal's structure and ground state.", "Its volume ends 7% smaller than in the measured structure from which it began. The calculation leaves out thermal and zero-point expansion."]}, "run_times": {"this_property": ["HSE06 single point with band energies (76 atoms, 12 k-points, bands at 4 k-points): 67 s on 32 vCPUs (Intel Xeon).", "r²SCAN+rVV10 single point with independent-particle optics (76 atoms, 30 k-points, 293 bands, k·p interpolation between the k-points): 39 s on 16 vCPUs (AMD EPYC).", "r²SCAN+rVV10 single point with independent-particle optics (76 atoms, 30 k-points, 1 k-point for the optics, 103 empty bands): 83 s on 16 vCPUs (Intel Xeon).", "Together these used 68 vCPU-minutes."]}}